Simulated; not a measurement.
{"material": "amorphous La₀.₈Al₀.₂O₀.₉₁N₀.₃₉ on monolayer WS₂", "family": "amorphous insulators on monolayer channels", "design": {"channel": "WS2", "host": "La", "guest": "Al", "share": 0.2, "nitrogen": 0.3}, "what": "one periodic stack of amorphous La₀.₈Al₀.₂O₀.₉₁N₀.₃₉ and monolayer WS₂, with two interfaces", "formula": "Al9La36W12H8N19O43S24", "method": "A stack is periodic, with one perfect trigonal prismatic sheet of 12 formula units between the two faces of a film of the insulator. The film was melted and quenched alone by the learned potential PET-MAD, with every mass set to 25 u, and four hydrogens on each face, which extra anions balance (two H₂O in an oxide). Restraints kept it within 21 Å, the anions apart, and each hydrogen on an anion near its face. That potential, with D3's dispersion, laid the sheet on the film and set the stack's height. Then r²SCAN+rVV10 relaxed its atoms for up to about eight steps at Γ, and r²SCAN at one other k-point lined up the sheet and the film's middle by the potentials at their atoms. The insulator's edges are medians over 6 cells of the glass alone, which PET-MAD quenched and r²SCAN relaxed. They are from PBE0 with 1/ε∞ of exact exchange, in one snapshot of PET-MAD's zero-point and 300 K vibrations. The sheet is cut from the 2H crystal, as r²SCAN+rVV10 relaxes that. Its edges are the free sheet's in HSE06, each moved as spin–orbit coupling moves r²SCAN's. The code is our DFT code, but for the crystal, the spin–orbit shifts and the glass's ε∞, which are VASP's.", "check_against_measurements": {"summary": "This method failed its check, against 20 barriers for holes by photoemission on MoS₂ and WS₂ of one or more layers. A change of insulator was 1.31 eV off (root mean square), where 0.5 was allowed and predicting no change gives 1.28. The values were 1.0 eV off, and the worst, one each of TiO₂ and ZnO, 2.5 eV. Three changes of channel on silica were 0.95 eV off, against 0.57. Six conduction edges by internal photoemission were from 0.4 eV too low to 1.4 eV too high. These figures are from before hydrogen was tethered to the anions in the melt. The channel's gap, which the barrier for electrons subtracts, is unchecked, as are the density, the permittivity and the bonds.", "properties": {}}, "caveats": ["The barriers rest on the dipoles of the film's faces, which the potential and the assumed amount of hydrogen set, and the standard errors leave that out. The potential feels no long-range field, and nothing keeps a film unpolarised. So a stack's barriers are for the film's middle, between faces whose own can differ by 2 eV. An insulator that is grown on a sheet may meet it quite differently, and its screening of the sheet's gap isn't included.", "A stack has a gap if r²SCAN gives it over 0.3 eV at its one k-point. The others are averaged in, and the mean is unsound if they are the majority.", "By our own rule, a cell is partly crystallised if its cations' strongest Bragg peak is over half a perfect crystal's. Glassy ones have 0.15 to 0.4 of it, and some lie between.", "The hybrid's gaps of these glasses can miss those of real films by about 2 eV either way. Silica's is 9.9 eV against a measured 8.9 (Afanas'ev and Stesmans, 2000).", "The quick quench leaves defects in some films, such as molecules of water, or silicon with under four anions."], "this_stack": {"electron_barrier_ev": null, "hole_barrier_ev": null, "r2scan_gap_at_one_k_point_ev": 0.024}, "mean_of_all_stacks": {"electron_barrier_ev": null, "hole_barrier_ev": null, "percent_with_a_gap": 6.25}, "partly_crystallised": false, "strongest_bragg_peak_of_the_cations": 0.28, "closest_pair_across_without_hydrogen": {"atoms": "S–O", "angstrom": 2.91}, "hydrogens_on_no_anion": 0, "oxygens_with_two_or_more_hydrogens": 0, "quench_ps": 15.3, "structure_from_learned_potential": {"lattice_angstrom": [[10.97, 0.0, 0.0], [-5.485, 9.5, 0.0], [0.0, 0.0, 25.286]], "sites_fractional": [["W", 0.1735, 0.6666, 0.0795], ["S", 0.8379, 0.3327, 0.0176], ["S", 0.8408, 0.3328, 0.1421], ["W", 0.3408, 0.9999, 0.0807], ["S", 0.0069, 0.6648, 0.0173], ["S", 0.0083, 0.6671, 0.1415], ["W", 0.1726, 0.1649, 0.0803], ["S", 0.8403, 0.8316, 0.0165], ["S", 0.8425, 0.8342, 0.1387], ["W", 0.3402, 0.5018, 0.0803], ["S", 0.0078, 0.1673, 0.0171], ["S", 0.0052, 0.167, 0.1404], ["W", 0.5064, 0.8317, 0.0791], ["S", 0.1739, 0.5005, 0.0176], ["S", 0.1693, 0.4972, 0.1407], ["W", 0.5083, 0.3326, 0.0822], ["S", 0.1762, 0.0001, 0.0177], ["S", 0.173, 0.9992, 0.142], ["W", 0.6739, 0.6661, 0.0791], ["S", 0.3437, 0.335, 0.0216], ["S", 0.3374, 0.3336, 0.1421], ["W", 0.8404, 0.9995, 0.0781], ["S", 0.5064, 0.6655, 0.0175], ["S", 0.5094, 0.6672, 0.1411], ["W", 0.6733, 0.1668, 0.0801], ["S", 0.3406, 0.8335, 0.0179], ["S", 0.3405, 0.8319, 0.1422], ["W", 0.8406, 0.4991, 0.0803], ["S", 0.5064, 0.1673, 0.0191], ["S", 0.507, 0.1652, 0.1435], ["W", 0.0087, 0.8331, 0.0788], ["S", 0.6722, 0.497, 0.0191], ["S", 0.6753, 0.5024, 0.1428], ["W", 0.0045, 0.3327, 0.0788], ["S", 0.672, 0.9996, 0.0171], ["S", 0.6734, 0.9973, 0.1399], ["O", 0.08, 0.2736, 0.8688], ["La", 0.6378, 0.5332, 0.2771], ["O", 0.1003, 0.1019, 0.6988], ["N", 0.5935, 0.1339, 0.8645], ["Al", 0.806, 0.2542, 0.2974], ["Al", 0.4881, 0.4886, 0.8797], ["O", 0.2614, 0.7691, 0.8782], ["La", 0.9782, 0.0741, 0.5058], ["O", 0.3754, 0.14, 0.6933], ["O", 0.0695, 0.2248, 0.5748], ["La", 0.6988, 0.089, 0.567], ["O", 0.5061, 0.5942, 0.8242], ["O", 0.3182, 0.6121, 0.5457], ["O", 0.9138, 0.7487, 0.5906], ["O", 0.6079, 0.1116, 0.7538], ["La", 0.3301, 0.015, 0.5573], ["O", 0.499, 0.9502, 0.3169], ["O", 0.6771, 0.4059, 0.7732], ["La", 0.623, 0.3818, 0.5414], ["N", 0.8989, 0.6134, 0.2781], ["La", 0.5823, 0.1021, 0.4262], ["Al", 0.8808, 0.0247, 0.2794], ["O", 0.3238, 0.5986, 0.2422], ["O", 0.3221, 0.3672, 0.6533], ["N", 0.1555, 0.5195, 0.6687], ["La", 0.4498, 0.197, 0.7989], ["La", 0.0458, 0.1341, 0.7958], ["La", 0.7126, 0.6922, 0.637], ["La", 0.2116, 0.214, 0.9171], ["O", 0.5417, 0.6815, 0.3184], ["La", 0.1411, 0.9033, 0.7095], ["La", 0.2341, 0.3504, 0.2636], ["La", 0.065, 0.7708, 0.8498], ["N", 0.0281, 0.9702, 0.8719], ["La", 0.248, 0.6946, 0.4666], ["N", 0.1353, 0.1794, 0.4385], ["N", 0.4112, 0.1596, 0.375], ["O", 0.3101, 0.2984, 0.7628], ["O", 0.4261, 0.3039, 0.8733], ["La", 0.0273, 0.2899, 0.394], ["O", 0.6295, 0.8625, 0.6097], ["O", 0.4447, 0.8112, 0.7143], ["O", 0.6722, 0.3486, 0.4503], ["O", 0.4309, 0.3371, 0.2622], ["O", 0.7861, 0.1739, 0.654], ["La", 0.7204, 0.7708, 0.3928], ["La", 0.4008, 0.8597, 0.8048], ["La", 0.7518, 0.7626, 0.8105], ["N", 0.2508, 0.9454, 0.79], ["O", 0.9366, 0.4947, 0.735], ["O", 0.7934, 0.8279, 0.4822], ["La", 0.346, 0.7278, 0.6329], ["N", 0.0662, 0.0867, 0.2618], ["La", 0.5361, 0.8225, 0.2539], ["O", 0.2214, 0.8583, 0.298], ["O", 0.2859, 0.4169, 0.3525], ["La", 0.8254, 0.3216, 0.8125], ["O", 0.7881, 0.2303, 0.3671], ["N", 0.8451, 0.1858, 0.4839], ["Al", 0.2854, 0.2317, 0.6976], ["O", 0.9648, 0.5104, 0.8598], ["Al", 0.3907, 0.6025, 0.363], ["La", 0.8317, 0.4796, 0.3794], ["La", 0.0046, 0.8461, 0.303], ["O", 0.5672, 0.5596, 0.5624], ["O", 0.6906, 0.3234, 0.2876], ["La", 0.1889, 0.5295, 0.8767], ["O", 0.2727, 0.664, 0.3453], ["Al", 0.8138, 0.5541, 0.7364], ["O", 0.8024, 0.9882, 0.7886], ["N", 0.8802, 0.466, 0.5466], ["La", 0.6796, 0.9658, 0.7107], ["O", 0.8762, 0.9743, 0.3449], ["O", 0.6452, 0.7249, 0.7239], ["La", 0.9209, 0.7022, 0.5035], ["La", 0.6258, 0.2581, 0.6821], ["N", 0.2434, 0.5984, 0.7863], ["La", 0.9733, 0.5773, 0.6279], ["O", 0.5624, 0.1843, 0.5929], ["La", 0.4509, 0.144, 0.2879], ["N", 0.0173, 0.4888, 0.4381], ["O", 0.0125, 0.3099, 0.7554], ["N", 0.4655, 0.6554, 0.43], ["N", 0.1501, 0.8609, 0.4955], ["Al", 0.0993, 0.5009, 0.74], ["Al", 0.903, 0.3745, 0.4912], ["La", 0.3063, 0.3878, 0.5616], ["O", 0.9499, 0.7623, 0.3907], ["O", 0.3451, 0.4664, 0.9179], ["La", 0.0323, 0.2682, 0.6601], ["O", 0.6722, 0.594, 0.8957], ["O", 0.3357, 0.8896, 0.4103], ["N", 0.4906, 0.949, 0.5147], ["La", 0.1809, 0.988, 0.4184], ["N", 0.7477, 0.5092, 0.6658], ["O", 0.7793, 0.8336, 0.2534], ["O", 0.9962, 0.3779, 0.2947], ["La", 0.4218, 0.3472, 0.419], ["La", 0.4027, 0.549, 0.7432], ["Al", 0.3338, 0.845, 0.3452], ["O", 0.2085, 0.826, 0.6306], ["N", 0.769, 0.0958, 0.2589], ["O", 0.6491, 0.5301, 0.3675], ["La", 0.5572, 0.751, 0.5167], ["N", 0.9203, 0.7385, 0.761], ["La", 0.129, 0.6064, 0.2629], ["N", 0.3824, 0.2427, 0.514], ["H", 0.8053, 0.8314, 0.2165], ["H", 0.7932, 0.1273, 0.2206], ["H", 0.8587, 0.5216, 0.2566], ["H", 0.0819, 0.0772, 0.2225], ["H", 0.5737, 0.1511, 0.9024], ["H", 0.6378, 0.0715, 0.869], ["H", 0.712, 0.5681, 0.9243], ["H", 0.9588, 0.9563, 0.902]]}, "structure_after_r2scan": {"lattice_angstrom": [[10.97, 0.0, 0.0], [-5.485, 9.5, 0.0], [0.0, 0.0, 25.286]], "sites_fractional": [["W", 0.168, 0.6413, 0.0805], ["S", 0.8341, 0.3119, 0.0175], ["S", 0.8357, 0.3131, 0.1423], ["W", 0.3344, 0.9792, 0.081], ["S", 0.0022, 0.644, 0.0179], ["S", 0.0018, 0.6448, 0.1421], ["W", 0.166, 0.1418, 0.081], ["S", 0.833, 0.8091, 0.0171], ["S", 0.8342, 0.8096, 0.1409], ["W", 0.3328, 0.4875, 0.0815], ["S", 0.9993, 0.1437, 0.0185], ["S", 0.9977, 0.1429, 0.1412], ["W", 0.5001, 0.8066, 0.0806], ["S", 0.1661, 0.4778, 0.0173], ["S", 0.1606, 0.4747, 0.1441], ["W", 0.502, 0.307, 0.0826], ["S", 0.169, 0.9781, 0.0181], ["S", 0.1663, 0.9768, 0.1431], ["W", 0.6666, 0.6435, 0.0797], ["S", 0.3376, 0.3161, 0.0227], ["S", 0.3315, 0.3129, 0.1424], ["W", 0.8314, 0.9746, 0.0793], ["S", 0.5007, 0.644, 0.0175], ["S", 0.5065, 0.6463, 0.144], ["W", 0.6672, 0.1464, 0.0805], ["S", 0.3348, 0.8118, 0.019], ["S", 0.3348, 0.8135, 0.1429], ["W", 0.8355, 0.4777, 0.0803], ["S", 0.5001, 0.1443, 0.0187], ["S", 0.5008, 0.1414, 0.1445], ["W", 0.0018, 0.8122, 0.0796], ["S", 0.6656, 0.474, 0.0194], ["S", 0.6694, 0.4792, 0.1427], ["W", 0.0, 0.3118, 0.0798], ["S", 0.6644, 0.9767, 0.0181], ["S", 0.6671, 0.9767, 0.1413], ["O", 0.0679, 0.2518, 0.8675], ["La", 0.6668, 0.5756, 0.2737], ["O", 0.0879, 0.0762, 0.6977], ["N", 0.5816, 0.121, 0.8674], ["Al", 0.8375, 0.3101, 0.2894], ["Al", 0.4666, 0.4661, 0.8813], ["O", 0.2485, 0.7481, 0.8792], ["La", 0.9557, 0.0904, 0.4923], ["O", 0.3585, 0.109, 0.681], ["O", 0.0388, 0.1982, 0.5685], ["La", 0.6863, 0.0742, 0.5666], ["O", 0.477, 0.575, 0.8281], ["O", 0.3091, 0.5923, 0.5411], ["O", 0.9164, 0.7476, 0.6], ["O", 0.5936, 0.091, 0.7543], ["La", 0.3212, 0.9992, 0.5737], ["O", 0.5323, 0.9981, 0.3231], ["O", 0.6649, 0.3843, 0.7746], ["La", 0.618, 0.3768, 0.5392], ["N", 0.9381, 0.6781, 0.2814], ["La", 0.6185, 0.1429, 0.4149], ["Al", 0.8984, 0.0705, 0.2859], ["O", 0.3461, 0.6466, 0.2365], ["O", 0.2922, 0.3273, 0.6429], ["N", 0.1422, 0.4938, 0.668], ["La", 0.4381, 0.1773, 0.799], ["La", 0.0363, 0.1068, 0.7937], ["La", 0.7045, 0.6754, 0.6413], ["La", 0.1904, 0.189, 0.9175], ["O", 0.5563, 0.7091, 0.3161], ["La", 0.1238, 0.874, 0.709], ["La", 0.2564, 0.4001, 0.2603], ["La", 0.0517, 0.7501, 0.8486], ["N", 0.0123, 0.9484, 0.8731], ["La", 0.2621, 0.7259, 0.4725], ["N", 0.1747, 0.2405, 0.4485], ["N", 0.4417, 0.2022, 0.3712], ["O", 0.3097, 0.2791, 0.7549], ["O", 0.4021, 0.2821, 0.8727], ["La", 0.0555, 0.336, 0.3929], ["O", 0.6296, 0.8489, 0.6129], ["O", 0.4305, 0.7885, 0.7137], ["O", 0.718, 0.3877, 0.4492], ["O", 0.4534, 0.3837, 0.2615], ["O", 0.773, 0.1578, 0.6531], ["La", 0.7331, 0.7989, 0.3933], ["La", 0.3864, 0.838, 0.8043], ["La", 0.7332, 0.7391, 0.8112], ["N", 0.2375, 0.927, 0.7895], ["O", 0.9187, 0.4651, 0.7352], ["O", 0.7893, 0.8386, 0.4839], ["La", 0.3364, 0.6989, 0.6323], ["N", 0.0866, 0.1385, 0.2701], ["La", 0.5566, 0.8639, 0.2584], ["O", 0.2568, 0.9161, 0.2982], ["O", 0.2956, 0.4554, 0.3499], ["La", 0.8139, 0.293, 0.8127], ["O", 0.8215, 0.2874, 0.3591], ["N", 0.8235, 0.1984, 0.4767], ["Al", 0.2725, 0.2041, 0.6909], ["O", 0.9498, 0.485, 0.8611], ["Al", 0.4069, 0.6404, 0.3613], ["La", 0.8714, 0.5367, 0.3764], ["La", 0.0411, 0.9064, 0.3132], ["O", 0.5636, 0.5487, 0.5616], ["O", 0.7224, 0.3785, 0.278], ["La", 0.1766, 0.5095, 0.875], ["O", 0.3028, 0.7142, 0.3397], ["Al", 0.8015, 0.5309, 0.7382], ["O", 0.793, 0.9673, 0.7881], ["N", 0.8741, 0.4796, 0.5434], ["La", 0.6666, 0.9465, 0.7107], ["O", 0.8872, 0.0271, 0.3531], ["O", 0.625, 0.6992, 0.727], ["La", 0.927, 0.7243, 0.5117], ["La", 0.6161, 0.2408, 0.6821], ["N", 0.2217, 0.5793, 0.7851], ["La", 0.9623, 0.5574, 0.629], ["O", 0.5616, 0.1834, 0.5903], ["La", 0.4766, 0.1888, 0.2862], ["N", 0.0297, 0.5108, 0.4373], ["O", 0.0039, 0.2844, 0.7533], ["N", 0.4853, 0.6778, 0.4275], ["N", 0.1619, 0.8743, 0.5032], ["Al", 0.0816, 0.4731, 0.7382], ["Al", 0.8794, 0.3911, 0.4821], ["La", 0.2799, 0.3663, 0.5494], ["O", 0.969, 0.8049, 0.3952], ["O", 0.3294, 0.4449, 0.9231], ["La", 0.0232, 0.2425, 0.6575], ["O", 0.6516, 0.5654, 0.8967], ["O", 0.3609, 0.9263, 0.414], ["N", 0.4666, 0.9212, 0.5295], ["La", 0.2293, 0.04, 0.4355], ["N", 0.737, 0.4899, 0.6668], ["O", 0.8061, 0.8814, 0.2592], ["O", 0.0257, 0.4338, 0.2848], ["La", 0.446, 0.3945, 0.4121], ["La", 0.3855, 0.5275, 0.7442], ["Al", 0.3598, 0.8935, 0.3475], ["O", 0.1988, 0.7966, 0.6311], ["N", 0.79, 0.1389, 0.2575], ["O", 0.675, 0.5664, 0.3642], ["La", 0.5538, 0.7383, 0.5205], ["N", 0.9045, 0.7147, 0.7626], ["La", 0.1567, 0.6664, 0.258], ["N", 0.3823, 0.2497, 0.498], ["H", 0.8352, 0.8773, 0.2232], ["H", 0.8181, 0.1596, 0.2186], ["H", 0.8969, 0.5843, 0.261], ["H", 0.1028, 0.126, 0.2309], ["H", 0.5569, 0.1473, 0.903], ["H", 0.6167, 0.0536, 0.8781], ["H", 0.6969, 0.5168, 0.911], ["H", 0.9377, 0.946, 0.8988]]}, "definitions": "The barrier for holes is the channel's valence edge less the insulator's, and that for electrons is the insulator's conduction edge less the channel's. By our own rule, the glass's valence edge passes over one filled level for every 20 anions, which in oxides usually puts it 0.2 to 0.7 eV under the highest, and with nitrogen can put it further. Its conduction edge passes over up to as many empty levels that are spread over fewer than ten atoms.", "notes_on_the_results": {"why_null": "Most of this design's stacks have no gap, so charge can cross their interfaces and pin the line-up. The mean barriers are left null, as are those of each stack with no gap."}, "run_times": ["r²SCAN and HSE06 on the channel in our DFT code, 2 runs (3 to 12 atoms): 22 to 28 s each on 16 vCPUs (AMD EPYC, Intel Xeon).", "melt, quench and vibrations of the glass with PET-MAD, 6 runs (92 atoms): 1,746 to 2,002 s each on 4 vCPUs (AMD EPYC).", "r²SCAN relaxation of the glass in our DFT code, 6 runs (92 atoms): 247 to 709 s each on 16 vCPUs (AMD EPYC, Intel Xeon).", "levels of the glass in our DFT code, once with HSE06 and twice with dielectric-dependent PBE0, 6 runs (92 atoms): 242 to 425 s each on 16 vCPUs (AMD EPYC).", "melt and quench of the film with PET-MAD, 16 runs (115 atoms): 1,530 to 2,993 s each on 4 vCPUs (AMD EPYC).", "relaxation of the sheet on the film with PET-MAD and D3, 16 runs (151 atoms): 333 to 704 s each on 4 vCPUs (AMD EPYC).", "r²SCAN+rVV10 relaxation of the stack in our DFT code, 16 runs (151 atoms): 85 to 222 s each on 16 vCPUs (AMD EPYC)."]}